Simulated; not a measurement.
{"formula": "BaNiS2", "space_group": "Cmcm", "property": "band gap under pressure", "method": {"name": "r²SCAN, from cells of slightly less and more volume with the shape and atoms relaxed, at 0 K", "program": "dft", "known_error": "In our tests of r²SCAN on nine mostly stiff crystals without moments, the gap's dE/d ln V was on average 1.0 eV from the measured one and its dE/dP 7 meV per GPa, though a soft crystal's error per GPa can be many times that."}, "caution": "The crystal's structure or ground state is in some doubt; see the notes after the results.", "values": {"gap_slope_with_pressure_meV_per_GPa": -66.2, "gap_slope_with_log_volume_eV": 3.21, "least_direct_gap_slope_with_log_volume_eV": 3.21, "hydrostatic_bulk_modulus_GPa": 48.4}, "structure": {"cell": {"a": 6.734, "b": 10.799, "c": 5.276}, "sites": [["Ba", "4c", 0, 0.3482, 0.25], ["Ni", "4a", 0, 0, 0], ["S", "8g", 0.2236, 0.0897, 0.25]], "relaxed_in": "r²SCAN", "starting_structure": "a calculated one from the Alexandria database"}, "ground_state": {"method": "r²SCAN", "program": "dft", "energy_above_hull_meV_per_atom": 23, "band_gap_eV": 0.15, "magnetic_order": "none"}, "notes_on_the_results": {"notes": ["With 1% less and more volume (steps of 0.01 in ln V), and the shape and atoms relaxed, the pressure changes by +0.49 and −0.47 GPa, which is a bulk modulus of 48.4 GPa. Each 1% of volume changes a by 0.32%, b by 0.26% and c by 0.42%.", "The r²SCAN gap changes by −32 meV when squeezed and by +32 meV when stretched, so dE/d ln V is 3.21 eV and dE/dP is −66.2 meV per GPa.", "The gap stays direct, so the least direct gap has nearly the same slope.", "The remaining notes are on the crystal's structure and ground state.", "In r²SCAN, a gap as narrow as this crystal's is often half the real one, or less."]}, "run_times": {"this_property": ["r²SCAN relaxation in a fixed cell, 6 runs (8 atoms, 192 k-points): from 5 s (1 step) to 9 s (4 steps) on 16 vCPUs (AMD EPYC), summing to 42 s.", "r²SCAN single point with band energies, 3 runs (8 atoms, 120 k-points, bands at 124 k-points): 15 to 20 s each on 4 vCPUs (AMD EPYC), summing to 54 s.", "Together these used 15 vCPU-minutes."]}}